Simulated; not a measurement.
{"formula": "RbCo2Se2", "space_group": "I4/mmm", "property": "altermagnetism and spin splitting", "method": {"name": "r²SCAN", "program": "dft", "known_error": "Its classing of a given order agreed with a second analysis for all 137 antiferromagnets in our tests, so it is as sure as the calculated order and structure."}, "notes": ["These values belong to the calculated collinear order, which may well not be the real one, and another order would have others.", "The remaining notes are on the crystal's structure and ground state.", "r²SCAN's large moments can open a gap in a chalcogenide or pnictide of Fe, Co or Ni that is really a metal, as FeSe is, though a real gap may also be over twice as wide.", "r²SCAN can choose the wrong magnetic order, or give one to a crystal that really has none.", "r²SCAN puts the magnetic metals Cr, Fe and Co too low in energy beside many of their compounds, so this crystal's energy above the hull may be too high."], "caution": "The crystal's structure or ground state is in some doubt; see the notes after the results.", "values": {"is_altermagnet": false, "largest_spin_moment_within_a_sphere_μB": 2.08}, "measured": ["Measured: ordered moment 0.59 μB (single crystal, for Co, SQUID-VSM magnetisation)."], "structure": {"cell": {"a": 3.851, "c": 14.806}, "sites": [["Rb", "2a", 0, 0, 0], ["Co", "4d", 0, 0.5, 0.25], ["Se", "4e", 0, 0, 0.3517]], "relaxed_in": "r²SCAN", "starting_structure": "a calculated one from the Materials Project"}, "ground_state": {"method": "r²SCAN", "program": "dft", "energy_above_hull_meV_per_atom": 55, "magnetic_order": "antiferromagnetic"}, "notes_on_the_results": {"notes": ["In the calculated order, spins are opposed in 1/4 of the Co–Co pairs at 2.72 Å and in half at 3.85 Å. The real crystal's pattern can be another.", "It isn't an altermagnet, since a translation takes one spin's atoms to the other's, which makes the two spins' bands the same at every k-point. None of the orders that were searched is one.", "The remaining notes are on the crystal's structure and ground state.", "In its magnetic order, a distortion strains the crystal by up to 0.4% and shifts atoms by up to 0.09 Å, which is averaged out in the structure that is given."]}}